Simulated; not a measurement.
{"formula": "CaNi2Zn10", "space_group": "Fmmm", "property": "electric field gradients and quadrupole couplings", "method": {"name": "r²SCAN", "program": "our DFT code", "known_error": "In our tests on 74 crystals, 83 quadrupole couplings of various elements lay typically 10% from the measured ones, and within 25% four times in five, though small ones can be far off."}, "notes": ["The gradients are for atoms at rest. Vzz is the tensor's principal value of largest size. A coupling is the size of eQVzz/h, for the isotope's tabulated quadrupole moment Q (Stone, IAEA, INDC(NDS)-0833, 2021). A site's number counts its element's sites in the structure's order.", "The gradient at Ni is less sure than the known error says. In our repeats of gradients over 0.3 × 10²¹ V/m² that passed our other checks, our DFT code's and VASP's sizes differed by over a quarter at 17 of 48 sites of Ni and 12 of 44 of Ir, against 4% of all others."], "caution": "Some of these results are doubtful; see the notes after them.", "values": {"sites": {"Ca": {"Vzz_1e21_V_per_m2": -1.56, "asymmetry": 0.31, "isotope": "43Ca", "quadrupole_coupling_size_MHz": 1.53, "highest_NQR_line_MHz": 0.326}, "Ni": {"Vzz_1e21_V_per_m2": -2.53, "asymmetry": 0.24, "isotope": "61Ni", "quadrupole_coupling_size_MHz": 9.9, "highest_NQR_line_MHz": 5.0}, "Zn1": {"Vzz_1e21_V_per_m2": 1.34, "asymmetry": 0.56, "Vzz_axis": "along b", "isotope": "67Zn", "quadrupole_coupling_size_MHz": 3.95, "highest_NQR_line_MHz": 1.12}, "Zn2": {"Vzz_1e21_V_per_m2": -3.88, "asymmetry": 0.99, "isotope": "67Zn", "quadrupole_coupling_size_MHz": 11.4, "highest_NQR_line_MHz": 3.03}, "Zn3": {"Vzz_1e21_V_per_m2": -3.11, "asymmetry": 0.25, "Vzz_axis": "at 32° to its shortest bond (to Ni)", "isotope": "67Zn", "quadrupole_coupling_size_MHz": 9.18, "highest_NQR_line_MHz": 2.72}}}, "structure": {"cell": {"a": 5.008, "b": 12.355, "c": 12.28}, "sites": [["Ca", "4a", 0, 0, 0], ["Ni", "8e", 0.25, 0.25, 0], ["Zn", "8d", 0.25, 0, 0.25], ["Zn", "16m", 0, 0.1147, 0.3927], ["Zn", "16m", 0, 0.1804, 0.1662]], "relaxed_in": "r²SCAN", "starting_structure": "a calculated one from the Alexandria database"}, "ground_state": {"method": "r²SCAN", "program": "our DFT code", "energy_above_hull_meV_per_atom": 47, "magnetic_order": "none"}, "notes_on_the_results": {"notes": ["At Ca and Ni, a coarser mesh of k-points may change the gradient by up to a quarter, or by 0.04 × 10²¹ V/m² where it is small.", "Where the asymmetry is near 1, Vzz's sign and axis say little."]}, "run_times": {"this_property": ["Our DFT code, r²SCAN single point with electric field gradients, 2 runs (13 atoms): 13 s (500 k-points) and 24 s (1,215 k-points) on 16 vCPUs (AMD EPYC)."]}}